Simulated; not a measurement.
{"formula": "RbCrO3Cl", "space_group": "P2_1/c", "property": "effective masses", "method": {"name": "r²SCAN without spin–orbit coupling or phonons, as the bare bands' conductivity masses, averaged over each edge's carriers at 300 K", "program": "The DFT code and BoltzTraP2 26.3.1"}, "notes": ["A carrier's mass is the harmonic mean over directions.", "The distance to the next band is the least at one k-point, among the states within 0.1 eV of the edge.", "Values are capped at 50 mₑ. A heavier mass is only rough, and the interpolation's noise can make it far too light.", "Coordinates of k are in the reciprocal axes of the conventional cell.", "The remaining notes are on the crystal's structure and ground state.", "In a chromate or an alkali metal's vanadate, the gap in r²SCAN can be too wide, as four were by 15 to 23% in our tests."], "caution": "Some of these results are doubtful; see the notes after them.", "structure": {"cell": {"a": 8.038, "b": 7.583, "c": 8.023, "beta": 90.9}, "sites": [["Rb", "4e", 0.1833, 0.1446, 0.1353], ["Cr", "4e", 0.2223, 0.6275, 0.1299], ["Cl", "4e", 0.4521, 0.7213, 0.6411], ["O", "4e", 0.0718, 0.7341, 0.6178], ["O", "4e", 0.2072, 0.5113, 0.2953], ["O", "4e", 0.2233, 0.5011, 0.9707]], "relaxed_in": "r²SCAN", "starting_structure": "a measured one from the Crystallography Open Database"}, "values": {"electron_mass_mₑ": 11, "electron_masses_by_direction_mₑ": {"along b": 5.4, "at 15° from [101]": 17, "at 15° from [10−1]": 25}, "electron_density_of_states_mass_mₑ": 11, "effective_density_of_conduction_states_at_300_K_per_cm3": 8.5e+20, "conduction_bottom_at": "zone-boundary point k = (0.5, 0, 0)", "distance_to_the_next_conduction_band_eV": 0.0, "hole_mass_mₑ": 11, "hole_masses_by_direction_mₑ": {"along c": 4.1, "along b": 34, "normal to the bc plane": "over 50"}, "hole_density_of_states_mass_mₑ": 17, "effective_density_of_valence_states_at_300_K_per_cm3": 1.8e+21, "valence_top_at": "zone-boundary point k = (0, 0.5, 0)", "distance_to_the_next_valence_band_eV": 0.0}, "ground_state": {"method": "r²SCAN", "program": "dft", "energy_above_hull_meV_per_atom": 5, "magnetic_order": "none"}, "notes_on_the_results": {"notes": ["Holes, whose edge lies at the zone-boundary point k = (0, 0.5, 0): 4.08 mₑ along c, 33.7 along b and 270 normal to the bc plane, with a harmonic mean of 10.8. Their density-of-states mass, with all bands and valleys, is 17.2 mₑ. Two bands meet at the edge."], "on_the_method": {"known_error": "We have no test on bands as narrow as its electrons' and holes', whose masses depend strongly on the functional, and whose real carriers often hop as small polarons."}}, "run_times": {"this_property": ["r²SCAN single point with band energies, 5 runs (24 atoms, 3×3×3 k-mesh): from 18 s (bands at 75 k-points) to 37 s (bands at 320 k-points) on 16 vCPUs (AMD EPYC), summing to 2.4 min.", "r²SCAN single point with band energies (24 atoms, 3×3×3 k-mesh, bands at 2 k-points): 13 s on 4 vCPUs (AMD EPYC).", "BoltzTraP2, band interpolation and Boltzmann transport (24 atoms, 18 bands, 330 irreducible k-points): 8 s on 4 vCPUs (Intel Xeon).", "Together these used 40 vCPU-minutes."]}}